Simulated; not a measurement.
{"fragment": "Hf(NH)I3", "formula": "HfHNI3", "face": "HfN(100)", "about": "Part of a network of reactions for the thermal atomic layer deposition of HfN on itself. The slab was cut from the crystal at rev-vdW-DF2's lattice (a = 4.529 Å), and is 6.9 Å thick, with its lowest 50% of atoms held and Hf and N outermost. In rev-vdW-DF2 it had the lowest surface energy of 6 endings with the film's own formula, of 6 low-index faces that aren't polar, each in its smallest cell. In rev-vdW-DF2's tests of this slab with Cl, CO and an adatom, a finer k-mesh than the energies' moved an energy of adsorption by up to 0.02 eV (1.1%), a wider cell (where the site was the same) by 0.01 eV (0.6%), and more held layers by 0.07 eV (3.0%), where the percentages are of those energies' mean size. Its low work function can bring the program's warning of density in the vacuum, but 7.5 Å more vacuum moved the energies of NH₃, NH₂ and Br by at most 0.001 eV (0.1% of their binding). Vibrations are taken on a rigid slab, so by the reduced mass the stretch of a bond to one of its N, other than H's, can be a quarter or more too low.", "method": "Plane-wave PAW DFT. rev-vdW-DF2 made the structures and vibrations, from starts that learned potentials proposed, and r²SCAN+rVV10, optB88-vdW and RPBE are single points on those structures. optB88-vdW is close kin to rev-vdW-DF2, so their agreement shows little, and RPBE has no dispersion, so it binds large fragments too weakly. A star marks what is adsorbed. Each fragment is alone in its cell on a clean face, where a film that grows is crowded and rough. Energies are electronic, with no zero-point energy unless they say so. The slab is Hf40N40, with its lowest 40 atoms held, in a cell of 1.03 nm² by 22.5 Å, with a dipole correction. Its k-mesh is 2×2 shifted for structures and 3×3 for energies, which are extrapolated from a Gaussian smearing of 0.2 eV. Each energy had a search for lower electronic states. rev-vdW-DF2's also tested for a magnet, and the other methods have spin only where it found one. Free molecules and solids were relaxed in rev-vdW-DF2 too, in cells and meshes of their own, and each method has one cutoff for them and the slab. Atoms count as bonded within 1.22 times the sum of their covalent radii plus 0.1 Å, and hollows of different stacking aren't told apart. Wavenumbers are with the slab held still, so by the reduced mass the stretch of a bond to one of its atoms is too low, by up to about half where that atom is much the lighter.", "search": "The learned potential PET-MAD relaxed 112 starts, which were made by docking it at random sites. It then tried 96 changes to the lowest. Another learned potential relaxed 144 more starts. DFT relaxed 2 of the proposed structures.", "known_errors": ["Against 9 binding energies of H, O and small molecules on Ru, Rh and Ir, derived from measurements, the mean absolute error was 0.33 eV (29% of the mean size) in rev-vdW-DF2, 0.49 (43%) in r²SCAN+rVV10, 0.33 (29%) in optB88-vdW and 0.29 (25%) in RPBE. In rev-vdW-DF2, all of them were too strong. RPBE's error is mostly that of NH₃ and two alkanes, which it binds too weakly or not at all. In rev-vdW-DF2, 7 differences between them of over 0.2 eV (0.61 on average) were 25% off, and 100% had the right sign. So rev-vdW-DF2 missed our pass mark (0.2 eV and 25%, with differences under 50% off and 85% right in sign). Trends between faces are barely tested. No measured case had a halogen, a precursor or a large ligand, or was on Mo or a compound.", "In all 26 whole reactions that were checked against tabulated enthalpies (of metal halides, carbonyls and RuO₄), all four methods put the way from the gaseous precursor to the film too far uphill, by a mean 1.6 to 1.9 eV a molecule (47% to 57% of the mean size). Their spread doesn't show this error, and how it's shared among the steps is unknown.", "A random 75 early fragments were searched again, about three times as hard and from another seed. In rev-vdW-DF2 that found a state over 0.1 eV lower (3% of a mean formation energy) in 6 of them, by at most 0.8 eV. The larger ones among them had had about 50 to 65 starts on PET-MAD, where later ones have 112."], "first_starts_that_became_something_else_on_PET-MAD": {"Hf(NH)I2* + I*": 2}, "formation_energy_eV": {"reaction": "Hf(solid) + 3 HI(g) + NH3(g) → Hf(NH)I3* + 2.5 H2(g)", "rev-vdW-DF2": -9.03, "r²SCAN+rVV10": -10.02, "optB88-vdW": -9.51, "RPBE": -7.13, "range": "2.89 eV, 32% of their mean size (0.99 eV without RPBE)", "signs": "agree"}, "in_rev-vdW-DF2": {"bonded": "Hf to 4 Hf and 1 N; I to 1 Hf (×3); N to 1 Hf", "bonds_to_the_slab_Å": {"Hf1–N(s)": [2.13], "Hf1–Hf(s)": [3.07, 3.26, 3.27, 3.32], "I2–Hf(s)": [3.0], "I3–Hf(s)": [2.99], "I4–Hf(s)": [3.0], "N5–Hf(s)": [2.12]}, "own_bonds_Å": {"Hf1–I2": 2.89, "Hf1–I3": 3.0, "Hf1–I4": 2.89, "Hf1–N5": 1.98, "N5–H6": 1.02}, "bader_charge_e": -1.06, "bader_charges_e": {"Hf1": 1.84, "I2": -0.6, "I3": -0.64, "I4": -0.6, "N5": -1.43, "H6": 0.36}, "work_function_eV": {"clean": 2.87, "with_it": 3.71}, "d_band_centre_of_the_bonded_atoms_when_clean_eV": 1.44, "largest_move_of_a_slab_atom_Å": 0.24, "wavenumbers_cm-1": "29 40 46 64 71 82 86 91 115 120 152 173 197 439 446 599 636 3427", "poses_and_their_eV_above_it_on_the_structures_mesh": [["Hf to 4 Hf and 1 N; I to 1 Hf (×3); N to 1 Hf", 0.0], ["Hf to 2 Hf; I to 1 Hf (×3); N to 1 Hf", 1.29]], "structure_Å": "Hf1 0.00 0.00 2.23; I2 -1.18 -2.55 2.92; I3 2.62 -1.30 2.93; I4 1.32 2.48 2.92; N5 -1.77 0.88 2.20; H6 -2.45 1.19 2.90; Hf(s) -1.98 0.98 0.09; Hf(s) 1.17 2.03 -0.04; Hf(s) 2.18 -1.09 -0.02; Hf(s) -0.92 -2.15 -0.04; N(s) 0.09 -0.05 0.10"}, "run_times": ["a search for a fragment's poses with the learned potential PET-MAD (86 atoms): 517 s on 16 vCPUs (AMD EPYC).", "relaxations with a learned potential, and not DFT (86 atoms): 20 s on one shared H100.", "rev-vdW-DF2 relaxation of a slab, 3 runs (80 to 86 atoms): 41 to 366 s each on 16 vCPUs (AMD EPYC, Intel Xeon).", "rev-vdW-DF2 single point on a slab, with a search for lower electronic states, 3 runs (80 to 86 atoms): 29 to 457 s each on 16 vCPUs (AMD EPYC).", "r²SCAN+rVV10 single point on a slab, with a search for lower electronic states, 2 runs (80 to 86 atoms): 203 to 399 s each on 16 vCPUs (AMD EPYC, Intel Xeon).", "optB88-vdW single point on a slab, with a search for lower electronic states, 2 runs (80 to 86 atoms): 120 to 164 s each on 16 vCPUs (Intel Xeon).", "RPBE single point on a slab, with a search for lower electronic states, 2 runs (80 to 86 atoms): 51 to 139 s each on 16 vCPUs (AMD EPYC, Intel Xeon).", "rev-vdW-DF2 force constants of an adsorbate by finite differences in the DFT code (86 atoms): 676 s on 16 vCPUs (AMD EPYC)."]}